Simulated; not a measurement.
{"formula": "Sr2Y2Cu2O7", "space_group": "Ima2", "property": "magnetic ground state among collinear orders", "method": {"name": "r²SCAN", "program": "dft", "known_error": "On insulators without a U in our tests, it told rightly whether a magnet has a net moment or is an antiferromagnet in 124 of 135, missed measured ordered moments by 0.4 μB on average, and gave an order to 9 of 22 that really have none. Its competing phases and elements may have used any of our builds. Put on one zero, their energies agreed within 0.13 meV per atom in nine of ten, but about one magnetic run in fifty ended in another state."}, "notes": ["The moments are spins alone, and a site's is that within a sphere whose radius is about 0.4 of its atom's shortest bond."], "caution": "Some of these results are doubtful; see the notes after them.", "structure": {"cell": {"a": 24.496, "b": 5.368, "c": 5.345}, "sites": [["Sr", "8c", 0.1408, 0.0072, 0], ["Y", "4a", 0, 0, 0.0061], ["Y", "4b", 0.25, 0.5367, 0.9585], ["Cu", "8c", 0.0678, 0.5, 0.0057], ["O", "4b", 0.25, 0.558, 0.5398], ["O", "8c", 0.0584, 0.2498, 0.2559], ["O", "8c", 0.0604, 0.7503, 0.2556], ["O", "8c", 0.1643, 0.0229, 0.5183]], "relaxed_in": "r²SCAN", "starting_structure": "a calculated one from the Alexandria database"}, "values": {"magnetic_order": "antiferromagnetic", "kind_of_order_is_decided_in_this_method": true, "net_moment_μB_per_formula_unit": 0.0, "site_moments_μB": {"Cu": [0.5, -0.5]}, "list_of_orders": [{"order": "the ground state's order (spins opposed in all of the Cu–Cu pairs at 3.33 Å, all at 3.78 Å and none at 8.96 Å)", "energy_meV_per_magnetic_atom": -65}, {"order": "spins opposed in all of the Cu–Cu pairs at 3.33 Å, all at 3.78 Å and all at 8.96 Å", "energy_meV_per_magnetic_atom": -65}, {"order": "spins opposed in none of the Cu–Cu pairs at 3.33 Å, all at 3.78 Å and all at 8.96 Å", "energy_meV_per_magnetic_atom": -57}, {"order": "spins opposed in none of the Cu–Cu pairs at 3.33 Å, all at 3.78 Å and none at 8.96 Å", "energy_meV_per_magnetic_atom": -57}, {"order": "parallel spins (0.1 μB on Cu)", "energy_meV_per_magnetic_atom": 0}]}, "ground_state": {"method": "r²SCAN", "program": "dft", "energy_above_hull_meV_per_atom": 75}, "notes_on_the_results": {"notes": ["By their coarse meshes of k-points, the list's energies can be several meV off.", "Spins are opposed in all of the Cu–Cu pairs at 3.32 Å and in all at 3.79 Å. The pairs that O bridges at over 140° are Cu–O–Cu at 3.79 Å (166 to 169°), all opposed.", "This is the lowest state found from 13 collinear starts. The list's distances and energies, per Cu, are from rougher runs with fewer k-points, on the structure relaxed from parallel spins. With the two compared states relaxed and with the full k-points, this state lies 68 meV per Cu below the state without moments. In the list, the state at 0 is a metal.", "Without a U, the gap in r²SCAN of a compound with moments on an open d shell can be several times too narrow."]}}